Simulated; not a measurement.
{"formula": "Sc2Co5ZnB2", "space_group": "P4/mbm", "property": "Bader charges", "method": {"name": "r²SCAN, with Bader's analysis of the density", "program": "our DFT code", "known_error": "In our tests on over 100 crystals, our DFT code's and VASP's mean charges of an element differed by 0.01 e in the median, and by about 0.3 e at most, in perchlorates, where our DFT code's match a calculation with all the electrons."}, "notes": ["Sites are numbered by element in the order of the structure's list, and are given only where an element's atoms differ by 0.05 e or more.", "A Bader charge is not an oxidation state: in a salt it's usually smaller, and in an alloy it also counts how the atoms share the space.", "Our own script averages the atoms' charges, and gives any maximum of the density on a bond between two like atoms of a non-metal or metalloid to those atoms.", "Electrons between the atoms, as in an electride, count as an atom's unless the density has a maximum there.", "The remaining notes are on the crystal's structure and ground state.", "r²SCAN puts the magnetic metals Cr, Fe and Co too low in energy beside many of their compounds, so one that has been made can seem unstable, most of all where that element is among its competing phases.", "r²SCAN can give a metal moments that are too large, or that the real one lacks, and can choose the wrong order."], "caution": "The crystal's structure or ground state is in some doubt; see the notes after the results.", "structure": {"cell": {"a": 8.714, "c": 2.928}, "sites": [["Sc", "4g", 0.1758, 0.6758, 0], ["Co", "2c", 0, 0.5, 0.5], ["Co", "8j", 0.0692, 0.2223, 0.5], ["Zn", "2a", 0, 0, 0], ["B", "4g", 0.3782, 0.8782, 0]], "relaxed_in": "r²SCAN", "starting_structure": "a calculated one from the Alexandria database"}, "values": {"mean_charges_e": {"Sc": 1.54, "Co": -0.37, "Zn": -0.08, "B": -0.57}, "charges_of_unlike_sites_e": {"Co1": -0.28, "Co2": -0.39}, "mean_basin_volumes_Å3": {"Sc": 9.5, "Co": 12.5, "Zn": 12.9, "B": 8.3}}, "ground_state": {"method": "r²SCAN", "program": "our DFT code", "energy_above_hull_meV_per_atom": 1, "magnetic_order": "ferrimagnetic", "kind_of_order_is_decided_in_this_method": false}, "notes_on_the_results": {"notes": ["The remaining notes are on the crystal's structure and ground state.", "The magnetic order is undecided, since the lowest states are too close to rank with confidence."]}, "run_times": {"this_property": ["Our DFT code, r²SCAN single point with Bader charges (20 atoms, 384 k-points, spin-polarised): 95 s on 16 vCPUs (AMD EPYC)."]}}